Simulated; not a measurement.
{"formula": "TiNiRhGa", "space_group": "F-43m", "property": "Bader charges", "method": {"name": "r²SCAN, with Bader's analysis of the density", "program": "our DFT code", "known_error": "In our tests on over 100 crystals, our DFT code's and VASP's mean charges of an element differed by 0.01 e in the median, and by about 0.3 e at most, in perchlorates, where our DFT code's match a calculation with all the electrons."}, "notes": ["A Bader charge is not an oxidation state: in a salt it's usually smaller, and in an alloy it also counts how the atoms share the space.", "Our own script averages the atoms' charges, and gives any maximum of the density on a bond between two like atoms of a non-metal or metalloid to those atoms.", "Electrons between the atoms, as in an electride, count as an atom's unless the density has a maximum there.", "The remaining notes are on the crystal's structure and ground state.", "r²SCAN can give a metal moments that are too large, or that the real one lacks, and can choose the wrong order."], "structure": {"cell": {"a": 5.984}, "sites": [["Ti", "4a", 0, 0, 0], ["Ni", "4c", 0.25, 0.25, 0.25], ["Rh", "4d", 0.75, 0.75, 0.75], ["Ga", "4b", 0.5, 0.5, 0.5]], "relaxed_in": "r²SCAN", "starting_structure": "a calculated one from the Open Quantum Materials Database"}, "values": {"mean_charges_e": {"Ti": 1.46, "Ni": -0.44, "Rh": -1.23, "Ga": 0.21}, "mean_basin_volumes_Å3": {"Ti": 9.3, "Ni": 13.2, "Rh": 18.4, "Ga": 12.7}}, "ground_state": {"method": "r²SCAN", "program": "our DFT code", "energy_above_hull_meV_per_atom": 53, "magnetic_order": "antiferromagnetic"}, "run_times": {"this_property": ["Our DFT code, r²SCAN single point with Bader charges (8 atoms, 2,048 k-points, spin-polarised): 66 s on 16 vCPUs (AMD EPYC)."]}}